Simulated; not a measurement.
{"formula": "Na2LuMoO4(PO4)", "space_group": "Ibca", "property": "point defect", "of": {"defect": "Mn on Mo's site"}, "method": {"name": "r²SCAN supercell at one k-point, searched from several starting structures in PBEsol, corrected for its size, and set against HSE06's band edges", "program": "VASP 6.6.1, with our DFT code for the band edges and the permittivity, and pydefect 0.10.1 for the correction", "known_error": "Twenty-nine levels of Ti to Cu, nearly all in tetrahedral semiconductors, were 0.2 eV from measured ones on average, but both in gaps of over 3.5 eV were 0.8 too high; formation energies were 0.5 eV off for Schottky and Frenkel pairs, nearly all in halides, and a like calculation of neutral oxygen vacancies was 0.8 eV off."}, "notes": ["Charges from +1 to −3 were calculated, in a supercell of 104 atoms whose images lie 11.3 Å apart. There, at one mean-value k-point, away from Γ, VASP relaxed 30 defect structures with PBEsol, and then, with r²SCAN, the best at each charge that the defect held. A relaxation stops, often at its first step in the second functional, once it is predicted to gain under 4 meV more in the first or 8 meV in the second, and that gain is counted. One that runs out of steps may have up to 50 meV left. The size correction (after Kumagai and Oba) uses a static permittivity of 6 to 26 by axis.", "Only the nearest neighbours are listed, so longer bonds may be left out.", "The remaining notes are on the crystal's structure and ground state.", "In a wide-gap oxide of Ti, V, Nb, Ta, Mo or W, the gap in r²SCAN is typically 0 to 15% below the measured edge of absorption, by our tests."], "caution": "Some of these results are doubtful; see the notes after them.", "structure": {"cell": {"a": 6.772, "b": 11.962, "c": 17.936}, "sites": [["Na", "16f", 0.0077, 0.0588, 0.1536], ["Lu", "8d", 0.25, 0.3207, 0], ["Mo", "8e", 0, 0.25, 0.3239], ["P", "8d", 0.25, 0.0676, 0], ["O", "16f", 0.0387, 0.1296, 0.7701], ["O", "16f", 0.0728, 0.1482, 0.0069], ["O", "16f", 0.214, 0.2278, 0.3802], ["O", "16f", 0.2402, 0.009, 0.5684]], "relaxed_in": "r²SCAN", "starting_structure": "a calculated one from the Materials Project"}, "values": {"stable_charges": null, "transition_levels": null, "formation_energy_with_fermi_level_at_valence_band_top_eV": null, "formation_energy_with_fermi_level_in_mid_gap_eV": null}, "ground_state": {"method": "r²SCAN", "program": "our DFT code", "energy_above_hull_meV_per_atom": 19, "magnetic_order": "none"}, "notes_on_the_results": {"notes": ["The band edges are HSE06's, by our DFT code, 5.7 eV apart. Aligned by the mean electrostatic potential, HSE06's valence-band top lies 0.80 eV below r²SCAN's, and its conduction-band bottom 0.37 eV above r²SCAN's, whose gap is 4.55 eV with the supercell's settings. Unless it is said below, a deep level stays put while those edges move, so its depth changes by that edge's shift.", "The defect's levels aren't settled, since at a charge of −3 a run didn't finish or didn't settle.", "The study goes on without counting those runs of the defect, so none of the numbers below is settled. That leaves no calculated state at a charge of −3, though one there may be stable. It may lie far lower, so any formation energy below may be far too high, and any charge beyond those that were calculated is a guess. As the Fermi level rises through the gap, the defect's charge goes from +1 to 0, then −1, then −2. (+1/0) lies 2.14 eV above the valence-band top and 3.58 eV below the conduction-band bottom. (0/−1) lies 3.10 eV above the valence-band top and 2.61 eV below the conduction-band bottom. (−1/−2) lies 4.80 eV above the valence-band top and 0.91 eV below the conduction-band bottom. A missing state could only deepen the donor level.", "At a charge of +1, it has 4 O at 1.60 Å, where Mo had 4 O at 1.75 to 1.79 Å. At a charge of 0, with one unpaired electron and 90% of the atoms' spin on one Mn, it has 4 O at 1.63 to 1.67 Å, where Mo had 4 O at 1.75 to 1.79 Å. At a charge of −1, with two unpaired electrons and 89% of the atoms' spin on one Mn, it has 4 O at 1.67 to 1.74 Å, where Mo had 4 O at 1.75 to 1.79 Å, and 2 Na atoms have moved 0.6 to 0.8 Å towards the defect's site. At a charge of −2, with three unpaired electrons and 93% of the atoms' spin on one Mn, it has 4 O at 1.72 to 1.87 Å, where Mo had 4 O at 1.75 to 1.79 Å, and 2 Na atoms have moved 1.0 Å towards the defect's site.", "Formation energy, not settled: 1.51 eV with the Fermi level in mid-gap (−0.62 eV at the valence-band top and −2.01 eV at the conduction-band bottom), under the conditions of growth that favour the defect most, with chemical potentials, counted from the elements at 0 K, of −3.95 eV for Mn and −6.04 eV for Mo, in equilibrium with O₂ gas at 1000 K and 1 bar, solid LuPO₄ from the Materials Project, solid Na₂MoO₄ from the Materials Project, solid Lu₂Mn₂O₇ from the Materials Project, solid Na₂Mn₃O₇ from the Materials Project and solid Na₃Lu(PO₄)₂ (structure by analogy). Where the energy is below zero, the defect would form until it had moved the Fermi level. These energies put the crystal 19 meV per atom above its competing phases of other formulas, which is within the functional's error, so it is taken as level with them, which narrows the chemical potentials' range or fixes them.", "At a charge of −1 the defect can capture a hole from the valence-band top, which frees 3.10 eV. Its luminescence isn't settled, since its levels aren't, so these numbers are only for information. The atoms then move, by 4.5 amu^½ Å in mass-weighted distance, and give 1.25 eV to phonons, so the emission peaks at 1.85 eV. Of that relaxation, 0.49 eV is the correction for the cell's size, mostly for the ions' polarisation beyond it. The motion and its forces are only those within the cell. By the forces that set off that motion, the phonons' mean energy is 66 meV, and so the Huang–Rhys factor is 19. That makes the band 0.68 eV wide at half its height in the cold, and 0.73 eV at 300 K. The two states' parabolas cross 0.68 eV up, which is the classical barrier to capture without light. Any error in HSE06's gap passes into these energies.", "At a charge of −3 at least one starting structure didn't settle, or rearranged the whole cell, and is left out. Where Mn has a partly filled d or f shell, its levels are less sure, since r²SCAN misplaces such a shell."]}, "run_times": {"this_property": ["Our DFT code, r²SCAN single point (52 atoms, 16 k-points): 37 s on 4 vCPUs (Intel Xeon).", "Our DFT code, HSE06 single point with band energies (52 atoms, 16 k-points, bands at 2 k-points): 4.6 min on 32 vCPUs (Intel Xeon).", "Our DFT code, r²SCAN single point with band energies (52 atoms, 45 k-points, bands at 4 k-points): 22 s on 16 vCPUs (Intel Xeon).", "Our DFT code, r²SCAN DFPT Γ-point phonons, permittivity and Born charges with their ground state (52 atoms, 16 k-points, further k-points of its own for the field's response): 9.2 min on 16 vCPUs (Intel Xeon).", "pydefect, finite-size charge corrections, 30 runs: 2 to 4 s each on 4 vCPUs, summing to 78 s.", "Its runs, timed or not, include those on the perfect crystal, and any on an element, but not those behind its hull of competing phases."]}}